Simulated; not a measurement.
{"formula": "TmBe13", "space_group": "Fm-3c", "property": "vacancy", "of": {"defect": "Tm vacancy", "charge": 0}, "method": {"name": "r²SCAN supercell, relaxed in a fixed cell", "program": "our DFT code", "known_error": "In 25 pure metals the vacancy's energy was 0.3 eV from the measured one on average and up to 1.1 eV off; no alloy or metallic compound was checked, and of magnetic compounds only two oxides, whose O vacancies were 0.3 and 0.9 eV too high."}, "notes": ["It is in a supercell of 112 atoms that repeats every 10.1 Å.", "Its cell was run without spin, so no moment was looked for.", "The 4f electrons of Tm are held in the core, so their moments are left out, and their number can't change beside a vacancy.", "In the compound the chemical potential of Tm is at most its element's, and wherever it is lower, the vacancy costs less by as much.", "The remaining notes are on the crystal's structure and ground state.", "Tm is calculated as trivalent, with its 4f electrons held in the core, so their moment and levels are left out. Its PAW file is pslibrary's, regenerated with an added f projector that was set by agreement with VASP."], "caution": "Some of these results are doubtful; see the notes after them.", "values": {"formation_energy_with_its_atom_put_in_its_element_eV": 5.05, "the_same_with_no_atom_moved_eV": 5.13, "element_as": "hcp Tm (space group P6_3/mmc; taken without spin, though weak 5d moments would lower that metal by about 25 meV per atom in r²SCAN with 4f frozen)", "change_of_net_moment_without_4f_moments_muB": null}, "structure": {"cell": {"a": 10.132}, "sites": [["Tm", "8a", 0.25, 0.25, 0.25], ["Be", "8b", 0, 0, 0], ["Be", "96i", 0, 0.1144, 0.1768]], "relaxed_in": "r²SCAN", "starting_structure": "a calculated one from the Materials Project"}, "ground_state": {"method": "r²SCAN", "program": "our DFT code", "energy_above_hull_meV_per_atom": 0, "magnetic_order_without_4f_moments": "none"}, "notes_on_the_results": {"notes": ["The energy with no atom moved is rough, since it adds the gain by relaxing as found on the relaxation's coarser k-points.", "Relaxing moves the nearest atoms: 24 Be by 0.01 Å outwards.", "The final run's finer k-points lowered the vacancy's energy by 0.17 eV, which is included. A learned potential (PET-OMat) gave DFT its first guess, and found no other low minimum by pushing the atoms around this vacancy."]}, "run_times": {"this_property": ["Choice of a supercell: 1 s on 16 vCPUs (AMD EPYC).", "The learned potential PET-OMat, relaxations of a supercell with a vacancy (111 atoms, 1 defect position): 58 s on 16 vCPUs (AMD EPYC).", "Our DFT code, r²SCAN relaxation in a fixed cell, 2 runs (3×3×3 k-mesh): 15 s (111 atoms, 3 steps) and 34 s (112 atoms, 4 steps) on 16 vCPUs (Intel Xeon).", "Our DFT code, r²SCAN single point, 3 runs: from 8 s (28 atoms, 8×8×8 k-mesh) to 64 s (111 atoms, 128 k-points) on 16 vCPUs, summing to 80 s.", "Our DFT code, r²SCAN single point (28 atoms, 108 k-points): 13 s on 4 vCPUs (Intel Xeon).", "Together these used 51 vCPU-minutes.", "Its runs, timed or not, include those on the perfect crystal, but not any shared ones behind its element's energy."]}}